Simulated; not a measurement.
{"formula": "SrCaGa4O8", "space_group": "Imm2", "property": "relaxed structure and formation energy", "method": {"name": "r²SCAN", "program": "dft", "known_error": "On oxides and halides in our tests, it missed measured formation enthalpies by 0.07 eV per atom and volumes by 1% on average. Its competing phases and elements may have used any of our builds. Put on one zero, their energies agreed within 0.13 meV per atom in nine of ten, but about one magnetic run in fifty ended in another state."}, "notes": ["A learned potential took the relaxation's first steps, and DFT finished it. No distortion of lower symmetry was looked for, except any that an order of spins or orbitals brings, so the crystal may be unstable against one.", "The hull is built from a list of measured and predicted phases of these elements, in the same method. Most of those were relaxed by a learned potential and then loosely by DFT, which in a few left the potential's cell as it was.", "A label such as O1 counts that element's sites, in the structure's order.", "The formation energy is relative to fcc Sr (ferromagnetic in r²SCAN, unlike the real metal; the moments lower that metal by about 8 meV per Sr atom), fcc Ca, α-Ga and O₂ molecules.", "Our list of phases has no other structure of this formula, so none was compared.", "The gap in r²SCAN is typically 20 to 30% too narrow, by our tests."], "structure": {"cell": {"a": 8.135, "b": 9.25, "c": 5.165}, "sites": [["Sr", "2a", 0, 0, 0], ["Ca", "2b", 0, 0.5, 0.4886], ["Ga", "8e", 0.2153, 0.1641, 0.4809], ["O", "4c", 0.3141, 0, 0.3429], ["O", "4d", 0, 0.1611, 0.3859], ["O", "8e", 0.231, 0.16, 0.8367]], "relaxed_in": "r²SCAN", "before_relaxation": {"source": "a calculated one from the Open Quantum Materials Database", "space_group": "Imm2", "cell": {"a": 8.106, "b": 9.174, "c": 5.182}, "sites": [["Sr", "2a", 0, 0, 0], ["Ca", "2b", 0, 0.5, 0.4755], ["Ga", "8e", 0.2167, 0.1653, 0.4743], ["O", "4c", 0.3158, 0, 0.3322], ["O", "4d", 0, 0.1702, 0.3715], ["O", "8e", 0.228, 0.1565, 0.8305]]}}, "values": {"formation_energy_eV_per_atom": -2.395, "energy_above_hull_meV_per_atom": 64, "cohesive_energy_eV_per_atom": 5.11, "band_gap_eV": 3.28, "gap_is_direct": false, "least_direct_gap_eV": 3.3, "density_g_per_cm3": 4.57, "volume_Å3_per_atom": 13.88, "magnetic_order": "none", "dimensions_of_bonding": 3, "is_polar": true, "nearest_neighbours_Å": {"Ga–O": 1.82, "Ca–O": 2.37, "Sr–O": 2.49}, "neighbours": {"Sr": "8 O (2 at 2.49, 4 at 2.54 and 2 at 3.11 Å) [2 more O at 3.50 Å]", "Ca": "8 O (2 at 2.37, 4 at 2.76 and 2 at 3.18 Å, the nearest two 79° apart) [2 more O at 3.66 Å]", "Ga": "4 O (1 at 1.82, 2 at 1.84 and 1 at 1.86 Å) [GaO₄ tetrahedron, angles 98 to 118°]", "O1": "2 Ga at 1.86 Å (109° apart), 1 Ca at 2.37 Å and 1 Sr at 3.11 Å", "O2": "2 Ga at 1.82 Å (149° apart), 1 Sr at 2.49 Å and 1 Ca at 3.18 Å", "O3": "2 Ga at 1.84 Å (114° apart), 1 Sr at 2.54 Å and 1 Ca at 2.76 Å"}, "shortest_distances_of_other_pairs_Å": {"Ga–Ga": 3.04, "Sr–Ga": 3.4, "Ca–Ga": 3.57}, "lowest_mixture_of_other_formulas": [{"formula": "CaGa2O4", "space_group": "Pna2_1", "share_of_atoms": 0.5, "formation_energy_eV_per_atom": -2.459, "structure_is_from": "the Materials Project"}, {"formula": "SrGa2O4", "space_group": "P2_1/c", "share_of_atoms": 0.5, "formation_energy_eV_per_atom": -2.46, "structure_is_from": "the Materials Project"}], "energy_above_that_mixture_meV_per_atom": 64}, "notes_on_the_results": {"notes": ["Through its 8 O, Sr shares faces with 2 Ca, edges with 4 Ga, and corners with 2 Ca and 8 Ga. Through its 8 O, Ca shares faces with 2 Sr, edges with 4 Ga, and corners with 2 Sr and 8 Ga. Through its 4 O, Ga shares edges with 1 Sr and 1 Ca, and corners with 2 Sr, 2 Ca and 4 Ga (Ga–O–Ga 109 to 149°).", "No moments survive from a start with parallel spins.", "The band gap is indirect, from the zone-boundary point k = (0.5, 0.5, 0.5) to Γ. The least direct gap lies at Γ. Here k is in the reciprocal axes of the conventional cell."]}, "run_times": {"relaxation_and_ground_state": ["The learned potential PET-MAD, first guess at the structure, which DFT may not use (14 atoms): 13 s on 4 vCPUs (AMD EPYC).", "r²SCAN single point, 2 runs (14 atoms): 9 s (45 k-points, spin-polarised) and 16 s (192 k-points) on 4 vCPUs (AMD EPYC).", "r²SCAN relaxation (14 atoms, 45 k-points, 4 steps): 10 s on 4 vCPUs (AMD EPYC).", "r²SCAN single point with band energies, 2 runs (14 atoms, 45 k-points): 10 s (bands at 28 k-points) and 18 s (bands at 71 k-points) on 4 vCPUs (AMD EPYC).", "Together these used 5.1 vCPU-minutes."]}}